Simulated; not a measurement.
{"formula": "MoTe2O7", "space_group": "P2_1/c", "property": "surface energy and band edges", "of": {"face": "(0 1 0)", "termination": "O, with O at 0.25 Å, Te at 0.48 Å, O at 1.72 Å and MoO at 1.96 Å beneath it as cut"}, "method": {"name": "r²SCAN on a slab, with HSE06 for the band edges that are marked so", "program": "dft", "known_error": "In our tests on ten faces, ionisation energies were on average 0.4 eV off in HSE06 and 0.8 in r²SCAN, and up to 1.1 and 1.7 too low (MgO), and seven faces' affinities 0.3 and 0.4 eV off on average, and up to 0.9 and 1.2; the surface energy is untested."}, "notes": ["The band edges are the crystal's own, and leave out the face's states in the gap.", "The cut isn't flat, but goes round some atoms.", "The cut breaks 5.8 Te–O (2.04 to 2.11 Å) bonds per nm², for the two new faces together.", "The slab is bare and stoichiometric. A learned potential (PET-OMat) chose its cut and starting positions, from which r²SCAN relaxed it, with its middle held. A reconstruction may have been missed.", "The values leave out spin–orbit coupling.", "The remaining notes are on the crystal's structure and ground state.", "In a wide-gap oxide of Ti, V, Nb, Ta, Mo or W, the gap in r²SCAN is typically 0 to 15% below the measured edge of absorption, by our tests."], "values": {"surface_energy_J_per_m2": 0.42, "ionisation_energy_eV": 7.97, "electron_affinity_eV": 4.82, "ionisation_energy_hse06_eV": 8.56, "electron_affinity_hse06_eV": 4.52, "gap_at_face_eV": 2.74, "filled_surface_states_above_valence_top_eV": 0.41, "tensile_surface_stress_averaged_over_directions_N_per_m": 0.4, "outer_atoms_move_out_from_slab_middle_A": {"O": 0.13}}, "structure": {"cell": {"a": 4.32, "b": 8.768, "c": 15.916, "beta": 95.76}, "sites": [["Mo", "4e", 0.1236, 0.1348, 0.0679], ["Te", "4e", 0.1597, 0.5379, 0.7747], ["Te", "4e", 0.3007, 0.7008, 0.1096], ["O", "4e", 0.0302, 0.6053, 0.55], ["O", "4e", 0.0333, 0.1742, 0.5635], ["O", "4e", 0.0604, 0.1016, 0.1845], ["O", "4e", 0.0939, 0.1461, 0.356], ["O", "4e", 0.4212, 0.6579, 0.6945], ["O", "4e", 0.4267, 0.5256, 0.1898], ["O", "4e", 0.4808, 0.6267, 0.4322]], "relaxed_in": "r²SCAN", "starting_structure": "a measured one from the Crystallography Open Database", "slab": {"atoms": 120, "thickness_A": 26.3, "surface_cell": {"a": 4.32, "b": 15.92, "gamma": 84.2}}}, "ground_state": {"method": "r²SCAN", "program": "dft", "energy_above_hull_meV_per_atom": 0, "magnetic_order": "none"}, "run_times": {"this_property": ["The learned potential PET-OMat, first guess at the structure, which DFT may not use (40 atoms): 14 s on 4 vCPUs (AMD EPYC).", "The learned potential PET-OMat, screening and relaxations of candidate slabs, 4 runs: from 2.2 min (at most 128 atoms, 1 face) to 16 min (at most 128 atoms, 13 faces) on 16 vCPUs, summing to 30 min.", "r²SCAN relaxation in a fixed cell (40 atoms, 8 k-points, cell with vacuum, 8 steps): 54 s on 4 vCPUs (Intel Xeon 6975P-C).", "r²SCAN single point, 3 runs (40 atoms): from 21 s (30 k-points) to 51 s (15 k-points, cell with vacuum) on 4 vCPUs, summing to 1.7 min.", "r²SCAN relaxation in a fixed cell, 5 runs (cell with vacuum): from 40 s (80 atoms, 4 k-points, 8 steps) to 2.4 min (120 atoms, 8 k-points, 5 steps) on 16 vCPUs (Intel Xeon), summing to 6.9 min.", "r²SCAN single point, 8 runs: from 10 s (40 atoms, 30 k-points) to 2.1 min (120 atoms, 10 k-points, cell with vacuum) on 16 vCPUs (Intel Xeon), summing to 6.5 min.", "r²SCAN single point (40 atoms, 6 k-points, cell with vacuum): 26 s on 4 vCPUs (Intel Xeon).", "r²SCAN single point with band energies, 4 runs: from 7 s (40 atoms, 20 k-points, bands at 1 k-point) to 7.9 min (120 atoms, 10 k-points, bands at 26 k-points, cell with vacuum) on 16 vCPUs, summing to 11 min.", "r²SCAN single point with band energies (40 atoms, 18 k-points, bands at 1 k-point): 19 s on 4 vCPUs (Intel Xeon).", "HSE06 single point with band energies (40 atoms, 18 k-points, bands at 3 k-points): 40 s on 32 vCPUs (Intel Xeon).", "HSE06 single point, 3 runs (cell with vacuum): from 49 s (40 atoms, 6 k-points) to 3.0 min (80 atoms, 3 k-points) on 16 vCPUs (Intel Xeon), summing to 6.2 min.", "Together these used 17 vCPU-hours.", "These runs were for 3 cuts of its faces together."]}}